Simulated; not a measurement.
{"material": "Pd(001) on LiGaO₂(100) (β-NaFeO₂ structure)", "family": "metal films on oxides and halides", "design": {"metal": "Pd(001)", "substrate": "LiGaO2(100)"}, "interface": "Pd(001) on LiGaO₂(100) (β-NaFeO₂ structure)", "metal_structure": "fcc", "model": "A clean film on a clean face, at 0 K. It is strained to a common cell with at least six of its atoms to a layer, and never to a smaller one or a multiple of that, even where the two lattices match, so it usually meets the face at many different sites. The work of adhesion is the work to part them, or twice the metal's surface energy if that is less. The contact angle follows from it by the Young–Dupré equation.", "method": "r²SCAN+rVV10 with PAW, in the DFT code. The learned potential PET-MAD searched for the face's reconstruction and the film's placing, and DFT relaxed the lowest that it found, with the ceramic's lower half held and the film's outer layers rigid. There is no dipole correction. The search had left different reconstructions on the slab's top and its underside, and the film was laid on each. The first is the top's, and the second is the underside's, copied to the top. The work is counted from the more stable interface, which is the first, to the lower of the two bare slabs and of the two free films. The structures, the distances and the work before the sides relax are that interface's. The ceramic's surface energy is that of a slab with the lower of those two reconstructions on both sides, by r²SCAN+rVV10, with its own PAW datasets and a smooth cutoff centred on 540 eV. Each material's crystal, the ceramic's surface energy and the metal's were calculated once beforehand, and aren't among this design's timed runs. The crystals are from the DFT code, and a surface energy whose method isn't given above is from the DFT code.", "check_against_measurements": {"summary": "The work of adhesion was compared with published wetting, mostly read at second hand (Harding 1970, Ogino 1973, Li 1992, Gladkikh 2015, and others). Nearly all is of liquid drops, whose works were divided by 0.78, the median ratio of the liquids' measured tensions to the calculated surface energies. On 46 pairs, changes were 0.73 J/m² off, against 0.84 for predicting none, but changes of substrate alone were no better than predicting none, and Fe, Co and Ni on silica came out about 1 J/m² too low. So the least change is supported only for a change of metal. A single contact angle, fitted to all pairs, does better, at 0.60. Pairs that reacted in the laboratory were left out, though some are allowed here, such as Ti on MgO. The angle was not scored, and the height and the barrier are unchecked. Three pairs that were found later, on Y₂O₃ and BaTiO₃, were missed by 0.4 to 0.6 J/m², and leave those figures nearly as they are. Only 16 of the listed crystals were compared, so the rest are unchecked, as are films of Sb, Bi and compounds.", "properties": {"work of adhesion": {"bar": "missed, with an error in a change of 0.73 J/m² where at most 0.45 was allowed, and 73% of signs right where 80% were needed", "least_change_taken_as_resolved": "0.8 J/m²"}}, "failed": {"a work of adhesion's change between two substrates": "an error in a change of 0.68 J/m², against a bar of 0.45 and 0.60 for predicting no change"}}, "caution": "Some of these results are doubtful; see the notes after them.", "work_of_adhesion_J_per_m2": 1.11, "work_to_part_J_per_m2": 1.11, "work_to_part_before_sides_relax_J_per_m2": 2.4, "work_to_part_by_PET_MAD_J_per_m2": null, "given_back_as_sides_relax_J_per_m2": null, "contact_angle_degrees": 118, "metal_surface_energy_J_per_m2": 2.1, "ceramic_surface_energy_mean_of_both_faces_J_per_m2": 0.98, "first_layer_above_highest_ceramic_atom_angstrom": 1.87, "first_layer_to_nearest_ceramic_atom": {"Pd–O": {"least_angstrom": 2.1, "mean_angstrom": 2.63, "film_atoms": 12, "film_atoms_near_the_least": 6, "near_means_within_angstrom": 0.35}, "Pd–Ga": {"least_angstrom": 2.42, "mean_angstrom": 2.96, "film_atoms": 12, "film_atoms_near_the_least": 5, "near_means_within_angstrom": 0.35}, "Pd–Li": {"least_angstrom": 2.53, "mean_angstrom": 3.05, "film_atoms": 12, "film_atoms_near_the_least": 3, "near_means_within_angstrom": 0.35}}, "in_the_top_angstrom_of_a_cell_of_the_bare_face": "4 O, 2 Li and 2 Ga, for the reconstruction under the film", "area_angstrom2": 94.7, "film_principal_strains": [0.0655, -0.0218], "angle_as_laid_between_film_shortest_in_plane_bond_and_face_shortest_repeat_degrees": 22.9, "k_mesh": [4, 2, 1], "electron_barrier_with_HSE06_edges_eV": 2.27, "ceramic_HSE06_gap_on_its_mesh_eV": 5.14, "barrier_range_over_the_middle_atoms_eV": 1.45, "barrier_definition": "The bulk's HSE06 conduction edge, lined up on the electrostatic potential at the slab's middle atoms, less the slab's r²SCAN+rVV10 Fermi level. The range is the span of those atoms' line-ups. That span is between single sites of a thin, relaxed slab, and isn't the mean's error. In 173 test designs the innermost atoms alone moved the mean by at most about 0.25 eV.", "crystals": ["LiGaO₂ is indexed in Pna21, with a = 5.373 Å, b = 6.331 Å, c = 4.986 Å, as DFT relaxed it. It started from the Crystallography Open Database's entry 1526802, which PET-MAD relaxed first."], "structure_relaxed_by_PET_MAD": {"cell_angstrom": [[-6.331, 0.0, 0.0], [0.0, -14.959, 0.0], [0.0, 0.0, 27.716]], "elements": ["O", "O", "O", "Ga", "Ga", "Ga", "Li", "Li", "Li", "O", "O", "O", "O", "O", "O", "Li", "Li", "Li", "Ga", "Ga", "Ga", "O", "O", "O", "O", "O", "O", "Ga", "Ga", "Ga", "Li", "Li", "Li", "O", "O", "O", "O", "O", "O", "Li", "Li", "Li", "Ga", "Ga", "Ga", "O", "O", "O", "O", "O", "O", "Ga", "Ga", "Ga", "Li", "Li", "Li", "O", "O", "O", "O", "O", "O", "Li", "Li", "Li", "Ga", "Ga", "Ga", "O", "O", "O", "O", "O", "O", "Ga", "Ga", "Ga", "Li", "Li", "Li", "O", "O", "O", "O", "O", "O", "Li", "Li", "Li", "Ga", "Ga", "Ga", "O", "O", "O", "Pd", "Pd", "Pd", "Pd", "Pd", "Pd", "Pd", "Pd", "Pd", "Pd", "Pd", "Pd", "Pd", "Pd", "Pd", "Pd", "Pd", "Pd", "Pd", "Pd", "Pd", "Pd", "Pd", "Pd", "Pd", "Pd", "Pd", "Pd", "Pd", "Pd", "Pd", "Pd", "Pd", "Pd", "Pd", "Pd", "Pd", "Pd", "Pd", "Pd", "Pd", "Pd", "Pd", "Pd", "Pd", "Pd", "Pd", "Pd"], "positions_angstrom": [[-2.401, -9.33, 5.5], [-2.401, -4.344, 5.5], [-2.401, -14.317, 5.5], [-3.971, -9.922, 6.17], [-3.971, -4.935, 6.17], [-3.971, -14.908, 6.17], [-5.618, -7.458, 5.519], [-5.618, -2.471, 5.519], [-5.618, -12.444, 5.519], [-5.557, -9.304, 5.578], [-5.557, -4.318, 5.578], [-5.557, -14.29, 5.578], [-0.811, -6.788, 6.207], [-0.811, -1.802, 6.207], [-0.811, -11.774, 6.207], [-2.34, -12.456, 5.521], [-2.34, -7.469, 5.521], [-2.34, -2.483, 5.521], [-0.82, -9.976, 6.258], [-0.82, -4.99, 6.258], [-0.82, -0.004, 6.258], [-3.992, -6.787, 6.326], [-3.992, -1.801, 6.326], [-3.992, -11.774, 6.326], [-0.87, -9.395, 8.069], [-0.87, -4.408, 8.069], [-0.87, -14.381, 8.069], [-3.97, -7.396, 8.057], [-3.97, -2.41, 8.057], [-3.97, -12.382, 8.057], [-0.788, -7.427, 7.984], [-0.788, -2.441, 7.984], [-0.788, -12.414, 7.984], [-3.9, -9.294, 8.064], [-3.9, -4.308, 8.064], [-3.9, -14.28, 8.064], [-2.444, -6.808, 8.901], [-2.444, -1.822, 8.901], [-2.444, -11.794, 8.901], [-5.544, -9.922, 8.96], [-5.544, -4.936, 8.96], [-5.544, -14.909, 8.96], [-2.368, -9.943, 8.968], [-2.368, -4.957, 8.968], [-2.368, -14.93, 8.968], [-5.466, -6.9, 9.004], [-5.466, -1.914, 9.004], [-5.466, -11.886, 9.004], [-2.35, -9.386, 10.717], [-2.352, -4.395, 10.718], [-2.397, -14.377, 10.722], [-5.526, -7.436, 10.774], [-5.576, -2.442, 10.765], [-5.568, -12.418, 10.776], [-2.377, -7.42, 10.773], [-2.439, -2.413, 10.805], [-2.438, -12.401, 10.796], [-5.616, -9.291, 10.838], [-5.627, -4.3, 10.821], [-5.666, -14.272, 10.834], [-0.71, -6.783, 11.606], [-0.763, -1.795, 11.587], [-0.77, -11.776, 11.582], [-3.954, -9.927, 11.683], [-3.961, -4.926, 11.642], [-4.022, -14.884, 11.698], [-0.83, -9.927, 11.636], [-0.831, -4.936, 11.625], [-0.874, -14.904, 11.641], [-4.027, -6.888, 11.719], [-4.125, -1.892, 11.759], [-4.098, -11.888, 11.775], [-0.861, -9.348, 13.387], [-0.83, -4.342, 13.382], [-0.959, -14.342, 13.398], [-3.891, -7.417, 13.495], [-4.059, -2.446, 13.537], [-4.102, -12.365, 13.58], [-0.697, -7.415, 13.545], [-0.787, -2.382, 13.488], [-0.826, -12.4, 13.503], [-3.786, -9.267, 13.531], [-3.869, -4.295, 13.5], [-4.001, -14.227, 13.603], [-2.339, -6.691, 14.202], [-2.466, -1.766, 14.144], [-2.479, -11.77, 14.28], [-5.514, -9.819, 14.196], [-5.51, -5.034, 14.061], [-5.676, -0.031, 14.221], [-2.284, -9.897, 14.453], [-2.311, -4.818, 14.374], [-2.459, 0.072, 14.386], [-5.372, -6.906, 14.457], [-5.475, -1.893, 14.601], [-5.602, -11.712, 14.396], [-7.394, -8.908, 16.443], [-4.888, -7.644, 16.375], [-8.365, -6.406, 16.412], [-6.203, -11.34, 16.366], [-9.967, -10.067, 16.554], [-7.744, -15.031, 16.565], [-5.167, -13.786, 16.54], [-8.877, -12.6, 16.344], [-6.776, -17.568, 16.375], [-4.106, -16.271, 16.414], [-5.747, -20.056, 16.592], [-9.382, -18.799, 16.494], [-9.213, -8.212, 18.363], [-6.582, -6.976, 18.398], [-3.863, -5.725, 18.375], [-8.049, -10.711, 18.352], [-5.491, -9.437, 18.378], [-9.649, -14.411, 18.368], [-7.034, -13.169, 18.39], [-4.385, -11.927, 18.399], [-8.613, -16.918, 18.356], [-5.935, -15.691, 18.389], [-7.584, -19.411, 18.384], [-4.93, -18.172, 18.369], [-7.304, -8.821, 20.271], [-4.666, -7.574, 20.271], [-8.359, -6.328, 20.271], [-6.248, -11.314, 20.271], [-9.942, -10.067, 20.271], [-7.831, -15.054, 20.271], [-5.193, -13.807, 20.271], [-8.886, -12.56, 20.271], [-6.776, -17.547, 20.271], [-4.138, -16.3, 20.271], [-5.721, -20.04, 20.271], [-9.414, -18.793, 20.271], [-9.15, -8.197, 22.216], [-6.512, -6.951, 22.216], [-3.874, -5.704, 22.216], [-8.095, -10.69, 22.216], [-5.457, -9.444, 22.216], [-9.678, -14.43, 22.216], [-7.04, -13.184, 22.216], [-4.402, -11.937, 22.216], [-8.622, -16.923, 22.216], [-5.984, -15.677, 22.216], [-7.567, -19.416, 22.216], [-4.929, -18.17, 22.216]]}, "structure_relaxed_by_DFT": {"cell_angstrom": [[-6.331, 0.0, 0.0], [0.0, -14.959, 0.0], [0.0, 0.0, 27.716]], "elements": ["O", "O", "O", "Ga", "Ga", "Ga", "Li", "Li", "Li", "O", "O", "O", "O", "O", "O", "Li", "Li", "Li", "Ga", "Ga", "Ga", "O", "O", "O", "O", "O", "O", "Ga", "Ga", "Ga", "Li", "Li", "Li", "O", "O", "O", "O", "O", "O", "Li", "Li", "Li", "Ga", "Ga", "Ga", "O", "O", "O", "O", "O", "O", "Ga", "Ga", "Ga", "Li", "Li", "Li", "O", "O", "O", "O", "O", "O", "Li", "Li", "Li", "Ga", "Ga", "Ga", "O", "O", "O", "O", "O", "O", "Ga", "Ga", "Ga", "Li", "Li", "Li", "O", "O", "O", "O", "O", "O", "Li", "Li", "Li", "Ga", "Ga", "Ga", "O", "O", "O", "Pd", "Pd", "Pd", "Pd", "Pd", "Pd", "Pd", "Pd", "Pd", "Pd", "Pd", "Pd", "Pd", "Pd", "Pd", "Pd", "Pd", "Pd", "Pd", "Pd", "Pd", "Pd", "Pd", "Pd", "Pd", "Pd", "Pd", "Pd", "Pd", "Pd", "Pd", "Pd", "Pd", "Pd", "Pd", "Pd", "Pd", "Pd", "Pd", "Pd", "Pd", "Pd", "Pd", "Pd", "Pd", "Pd", "Pd", "Pd"], "positions_angstrom": [[-2.401, -9.33, 5.5], [-2.401, -4.344, 5.5], [-2.401, -14.317, 5.5], [-3.971, -9.922, 6.17], [-3.971, -4.935, 6.17], [-3.971, -14.908, 6.17], [-5.618, -7.458, 5.519], [-5.618, -2.471, 5.519], [-5.618, -12.444, 5.519], [-5.557, -9.304, 5.578], [-5.557, -4.318, 5.578], [-5.557, -14.29, 5.578], [-0.811, -6.788, 6.207], [-0.811, -1.802, 6.207], [-0.811, -11.774, 6.207], [-2.34, -12.456, 5.521], [-2.34, -7.469, 5.521], [-2.34, -2.483, 5.521], [-0.82, -9.976, 6.258], [-0.82, -4.99, 6.258], [-0.82, -0.004, 6.258], [-3.992, -6.787, 6.326], [-3.992, -1.801, 6.326], [-3.992, -11.774, 6.326], [-0.87, -9.395, 8.069], [-0.87, -4.408, 8.069], [-0.87, -14.381, 8.069], [-3.97, -7.396, 8.057], [-3.97, -2.41, 8.057], [-3.97, -12.382, 8.057], [-0.788, -7.427, 7.984], [-0.788, -2.441, 7.984], [-0.788, -12.414, 7.984], [-3.9, -9.294, 8.064], [-3.9, -4.308, 8.064], [-3.9, -14.28, 8.064], [-2.444, -6.808, 8.901], [-2.444, -1.822, 8.901], [-2.444, -11.794, 8.901], [-5.544, -9.922, 8.96], [-5.544, -4.936, 8.96], [-5.544, -14.909, 8.96], [-2.368, -9.943, 8.968], [-2.368, -4.957, 8.968], [-2.368, -14.93, 8.968], [-5.466, -6.9, 9.004], [-5.466, -1.914, 9.004], [-5.466, -11.886, 9.004], [-2.356, -9.38, 10.715], [-2.366, -4.388, 10.715], [-2.404, -14.371, 10.719], [-5.536, -7.439, 10.767], [-5.59, -2.446, 10.757], [-5.573, -12.422, 10.767], [-2.386, -7.42, 10.774], [-2.451, -2.413, 10.803], [-2.438, -12.401, 10.792], [-5.62, -9.291, 10.836], [-5.637, -4.302, 10.817], [-5.669, -14.274, 10.834], [-0.721, -6.784, 11.598], [-0.775, -1.796, 11.581], [-0.77, -11.775, 11.579], [-3.96, -9.924, 11.669], [-3.974, -4.927, 11.625], [-4.025, -14.887, 11.686], [-0.838, -9.928, 11.626], [-0.846, -4.938, 11.612], [-0.883, -14.906, 11.632], [-4.037, -6.883, 11.71], [-4.138, -1.888, 11.744], [-4.096, -11.88, 11.749], [-0.864, -9.342, 13.371], [-0.854, -4.335, 13.362], [-0.966, -14.337, 13.382], [-3.908, -7.418, 13.481], [-4.083, -2.451, 13.513], [-4.097, -12.368, 13.544], [-0.707, -7.406, 13.519], [-0.822, -2.384, 13.468], [-0.823, -12.401, 13.485], [-3.797, -9.268, 13.516], [-3.89, -4.296, 13.471], [-4.006, -14.228, 13.583], [-2.354, -6.697, 14.19], [-2.5, -1.754, 14.13], [-2.479, -11.768, 14.256], [-5.524, -9.838, 14.158], [-5.535, -5.028, 14.024], [-5.688, -0.033, 14.187], [-2.285, -9.89, 14.441], [-2.335, -4.82, 14.358], [-2.458, 0.091, 14.392], [-5.387, -6.886, 14.44], [-5.512, -1.896, 14.564], [-5.592, -11.726, 14.385], [-7.402, -8.895, 16.437], [-4.879, -7.679, 16.339], [-8.303, -6.371, 16.384], [-6.212, -11.336, 16.351], [-9.951, -10.093, 16.533], [-7.753, -15.059, 16.568], [-5.203, -13.803, 16.505], [-8.898, -12.638, 16.306], [-6.741, -17.578, 16.316], [-4.083, -16.27, 16.38], [-5.686, -20.058, 16.549], [-9.367, -18.794, 16.487], [-9.218, -8.21, 18.302], [-6.571, -6.983, 18.345], [-3.842, -5.735, 18.322], [-8.049, -10.722, 18.306], [-5.485, -9.451, 18.332], [-9.657, -14.415, 18.323], [-7.043, -13.172, 18.34], [-4.382, -11.94, 18.345], [-8.595, -16.931, 18.316], [-5.926, -15.702, 18.338], [-7.548, -19.421, 18.327], [-4.919, -18.174, 18.321], [-7.297, -8.826, 20.193], [-4.659, -7.58, 20.193], [-8.352, -6.333, 20.193], [-6.242, -11.32, 20.193], [-9.935, -10.073, 20.193], [-7.824, -15.059, 20.193], [-5.186, -13.813, 20.193], [-8.88, -12.566, 20.193], [-6.769, -17.552, 20.193], [-4.131, -16.306, 20.193], [-5.714, -20.046, 20.193], [-9.407, -18.799, 20.193], [-9.143, -8.203, 22.139], [-6.505, -6.957, 22.139], [-3.867, -5.71, 22.139], [-8.088, -10.696, 22.139], [-5.45, -9.45, 22.139], [-9.671, -14.436, 22.139], [-7.033, -13.189, 22.139], [-4.395, -11.943, 22.139], [-8.616, -16.929, 22.139], [-5.978, -15.683, 22.139], [-7.56, -19.422, 22.139], [-4.922, -18.176, 22.139]]}, "notes_on_the_results": {"warnings": ["The ceramic's top, from which the height is taken, is at its highest O, and 0.22 Å above the bare face's. Of the atoms in its outer 1 Å, 1 of 12 O has risen by 0.22 Å, 3 of 6 Ga have risen by 0.40 to 0.48 Å, 1 of 12 O has sunk by 0.12 Å and 3 of 6 Li have sunk by 0.11 to 0.27 Å. The rest have kept their heights within 0.1 Å.", "The film lies on a reconstruction that, when bare, is 0.67 J/m² above the other. The work to part assumes that the face has time to rebuild as it's bared, and would be 1.79 J/m² if it hadn't. A film that is laid cold may stay on the lower reconstruction, where it takes 0.82 J/m² to part.", "The face's reconstructions come from short searches, so the film or the bare face may prefer yet another."], "why_null": "work_to_part_by_PET_MAD_J_per_m2 and given_back_as_sides_relax_J_per_m2 weren't calculated for the slabs that give the work to part."}, "run_times": ["search of a film's placings with PET-MAD (144 atoms): 103 s on 16 vCPUs (AMD EPYC).", "r²SCAN+rVV10 relaxation of a slab, 5 runs (48 to 144 atoms): 34 to 410 s each on 16 vCPUs (AMD EPYC, Intel Xeon).", "r²SCAN+rVV10 single point of a bare slab, 2 runs (96 atoms): 31 to 41 s each on 16 vCPUs (AMD EPYC, Intel Xeon).", "r²SCAN+rVV10 single point of a bare film in the DFT code, 2 runs (48 atoms): 36 to 69 s each on 16 vCPUs (AMD EPYC, Intel Xeon).", "r²SCAN+rVV10 single point of a joined cell, 2 runs (144 atoms): 175 to 185 s each on 16 vCPUs (Intel Xeon).", "r²SCAN+rVV10 single point of a crystal (16 atoms): 12 s on 16 vCPUs (Intel Xeon).", "HSE06 single point of a crystal (16 atoms): 16 s on 16 vCPUs (AMD EPYC).", "search of a film's placings with PET-MAD (144 atoms): 55 s on 16 vCPUs (AMD EPYC).", "r²SCAN+rVV10 relaxation of a joined cell (144 atoms): 443 s on 16 vCPUs (Intel Xeon).", "r²SCAN+rVV10 relaxation of a bare slab, 2 runs (96 atoms): 112 to 187 s each on 16 vCPUs (Intel Xeon).", "r²SCAN+rVV10 relaxation of a bare film in the DFT code, 2 runs (48 atoms): 119 to 147 s each on 16 vCPUs (Intel Xeon)."]}